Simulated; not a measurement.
{"formula": "Ba3Ge4", "space_group": "Cmmm", "property": "vacancy", "of": {"defect": "Ba vacancy", "site": ["Ba", "4j", 0, 0.3419, 0.5], "charge": 0}, "method": {"name": "r²SCAN supercell, relaxed in a fixed cell", "program": "dft", "known_error": "In 25 pure metals the vacancy's energy was 0.3 eV from the measured one on average and up to 1.1 eV off, and five vacancies other than O's in compounds with a gap were 0.2 to 1.1 eV too low; no alloy or metallic compound was checked, and of magnetic compounds only two oxides, whose O vacancies were 0.3 and 0.9 eV too high."}, "notes": ["It is in a supercell of 84 atoms that repeats every 12.2 Å.", "In the compound the chemical potential of Ba is at most its element's, and wherever it is lower, the vacancy costs less by as much.", "Only the neutral defect was calculated, though in a crystal with a gap a charged one may cost less.", "An element's sites are numbered in the order in which the structure lists them."], "caution": "The crystal's structure or ground state is in some doubt; see the notes after the results.", "values": {"formation_energy_with_its_atom_put_in_its_element_eV": 2.5, "the_same_with_no_atom_moved_eV": 3.21, "element_as": "bcc Ba (space group Im-3m)", "change_of_net_moment_muB": 0.0}, "structure": {"cell": {"a": 11.826, "b": 12.288, "c": 12.175}, "sites": [["Ba", "4g", 0.1624, 0, 0], ["Ba", "4j", 0, 0.3419, 0.5], ["Ba", "4k", 0, 0, 0.3248], ["Ba", "4l", 0, 0.5, 0.1604], ["Ba", "8m", 0.25, 0.25, 0.2561], ["Ge", "8n", 0, 0.2071, 0.1385], ["Ge", "8o", 0.3023, 0, 0.3492], ["Ge", "8p", 0.1386, 0.2971, 0], ["Ge", "8q", 0.1952, 0.1036, 0.5]], "relaxed_in": "r²SCAN", "starting_structure": "a measured one from the Crystallography Open Database"}, "ground_state": {"method": "r²SCAN", "program": "dft", "energy_above_hull_meV_per_atom": 0, "magnetic_order": "none"}, "notes_on_the_results": {"notes": ["Of the sites that DFT relaxed, the cheapest is Ba2.", "Relaxing moves the nearest atoms: 8 Ge by 0.01 to 0.13 Å outwards; 1 Ba by 0.59 Å inwards. The only distance that shortens by 0.4 Å or more, to under 3.6 Å, is Ge–Ge, from 3.37 to 2.59 Å.", "The crystal's gap in r²SCAN is 0.09 eV, and the vacancy leaves no level deep in it, and no free electrons or holes.", "A learned potential (PET-OMat) gave DFT its first guesses. It also pushed the atoms around this vacancy to look for other minima, and the lowest that it reached in that way led DFT to a higher form. From the undistorted crystal, DFT reached the same energy. Also relaxed: Ba5, 0.01 eV higher (its largest move is Ge's 0.32 Å and its shortest new contact is Ge–Ge at 2.81 Å); Ba1 from a pushed guess, 0.36 eV higher (its largest move is Ge's 0.38 Å, its shortest new contact is Ge–Ge at 2.64 Å and its highest filled level lies about 0.0 eV above the valence band); Ba2 from a pushed guess, 0.38 eV higher (its largest move is Ge's 0.58 Å, its shortest new contact is Ge–Ge at 2.60 Å and its highest filled level lies about 0.1 eV above the valence band); Ba4, 0.39 eV higher; Ba3, 0.50 eV higher; Ba1 from its first guess, 0.54 eV higher.", "The remaining notes are on the crystal's structure and ground state.", "In r²SCAN, a gap as narrow as this crystal's is often half the real one, or less."]}, "run_times": {"this_property": ["The learned potential PET-OMat, relaxations of a supercell with a vacancy (83 atoms, 5 defect positions): 2.0 min on 16 vCPUs (AMD EPYC).", "r²SCAN relaxation in a fixed cell, 20 runs (6 k-points): from 46 s (84 atoms, 7 steps) to 5.2 min (83 atoms, 13 steps) on 16 vCPUs, summing to 44 min.", "r²SCAN single point, 39 runs: from 9 s (28 atoms, 81 k-points) to 9.6 min (83 atoms, 6 k-points, spin-polarised) on 16 vCPUs, summing to 1.9 h.", "r²SCAN single point (28 atoms, 18 k-points): 29 s on 4 vCPUs (Intel Xeon).", "Together these used 43 vCPU-hours.", "Its runs, timed or not, include those on the perfect crystal, but not any shared ones behind its element's energy."]}}